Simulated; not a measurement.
{"formula": "La2Cu2In", "space_group": "P4/mbm", "property": "optical response and colour of a metal", "method": {"name": "r²SCAN", "program": "dft", "known_error": "In our tests on 21 metals, its reflectance near 633 nm missed the measured one by 4 percentage points in the median, but by 19 to 28 in copper, TiN and AuAl₂, and in an earlier test by 38 in VN."}, "notes": ["The spectrum is that of independent particles, without local fields or spin–orbit coupling. The free electrons' damping isn't calculated, but taken as 0.1 eV. The transitions between bands are smeared by 0.1 eV, and their lifetimes, which would smooth peaks and dips, are left out.", "A reflectance is a flat surface's at normal incidence, and the colour is that of its mirror reflection in daylight. They and ε are means over polarisations. The film is free-standing and has that mean ε, and the sunlight is AM1.5G. The sphere is far smaller than the wavelength, and a value for a range is a mean over photon energy.", "r²SCAN puts the filled d bands of Cu too high, so any transitions from them begin too low, in a true metal by some tenths of an eV. r²SCAN misplaces the f levels of La, so the transitions from or to them are unreliable.", "The lowest plasmon is taken as the first energy at which ε₁ rises through zero with an ε₂ under 2, or under 5 if that zero is sharp. The strongest peak of energy loss can lie far higher. Over 8 eV ε₁ often grazes zero, so the plasmon can be many eV wide, and another zero could have counted. Its energy hasn't been tested against measurement."], "structure": {"cell": {"a": 7.837, "c": 3.952}, "sites": [["La", "4g", 0.1787, 0.6787, 0], ["Cu", "4h", 0.3847, 0.8847, 0.5], ["In", "2b", 0, 0, 0.5]], "relaxed_in": "r²SCAN", "starting_structure": "a measured one from the Crystallography Open Database"}, "values": {"unscreened_plasma_energy_of_free_electrons_eV": 3.37, "least_unscreened_plasma_energy_over_polarisations_eV": 3.05, "polarisation_of_plasmon_and_onset": "along c", "lowest_plasmon_eV": 11.94, "interband_onset_eV": null, "reflectance_percent": {"450 nm": 47, "550 nm": 53, "633 nm": 52, "650 nm": 52}, "permittivity_at_633_nm": {"ε1": -1.1, "ε2": 16}, "interband_ε2": {"0.5 eV": 65, "0.75 eV": 57, "1 eV": 39, "1.25 eV": 24, "1.5 eV": 19, "2 eV": 16, "3 eV": 12, "5 eV": 6.6}, "plasmonic_quality_−ε1/ε2_at_633_nm": 0.07, "colour_CIELAB": {"L*": 78, "a*": -2, "b*": 5, "C*": 5}, "sunlight_absorbed_by_an_opaque_piece_percent": 42, "daylight_through_a_10_nm_film_percent": 28, "width_of_hyperbolic_range_eV": 0.0, "absorption_of_a_small_sphere_in_water_um2_per_um3": {"400 to 700 nm": 19, "700 to 1350 nm": 6.3}, "mean_interband_ε2_from_800_to_2500_nm": 39}, "ground_state": {"method": "r²SCAN", "program": "dft", "energy_above_hull_meV_per_atom": 7, "magnetic_order": "none"}, "notes_on_the_results": {"notes": ["The free electrons' plasma energy is 3.37 eV (3.0 across c and 3.9 along c). The plasmon is given for light polarised along c, where the crystal conducts best. That polarisation's ε₁ first rises through zero at 1.83 eV, but with an ε₂ of 14 that is too damped to count as a plasmon. The lowest zero that is sharp, or has little loss, is the plasmon at 11.94 eV.", "For light polarised along c, the ε₂ of the transitions between bands is already over 1 at 0.3 eV, the lowest energy that is looked at, so no onset is given. A clear window, in which it stays under 1 just above the plasmon, is looked for only where the plasmon lies under 5 eV.", "At 633 nm, by axis, ε is −2.2 + 17i across c and 1.1 + 15i along c. Depending on the polarisation, it reflects 54% across c and 48% along c, a contrast of 6 points.", "The absorption of a small sphere of it in water has no strong, clear peak between 0.5 and 5 eV, but rises to 77 μm² per μm³ by 5 eV. The sphere's plasmon needs ε₁ near −3.5 and a small ε₂.", "From 2.48 eV to 3.40 eV, ε₁ is negative for one polarisation and positive for another, and that is the widest of several such stretches. But to count as hyperbolic it has to be larger in size than ε₂ in both, and no such range is 0.05 eV wide. Within that stretch it comes nearest at 2.64 eV, where ε is −3.8 + 12i across c and 3.0 + 9.6i along c."]}, "run_times": {"this_property": ["r²SCAN single point with independent-particle optics (10 atoms, 252 k-points, 116 empty bands): 40 min on 4 vCPUs (AMD EPYC)."]}}